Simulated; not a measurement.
{"formula": "Pb2Pd(SeO3)2Cl2", "space_group": "P2_1/c", "property": "band gap", "method": {"name": "HSE06, without phonons or spin–orbit coupling, but for the values that name the coupling", "program": "dft", "known_error": "We have no test on such crystals, and in our tests on nine compounds of Pd, Pt or Ir without moments, none an oxide, fluoride or chloride, HSE06 missed the measured gap by 0.3 eV on average, either way."}, "notes": ["If this gap lies between the filled and the empty d levels of Pd, excitations within that shell can absorb light far below it.", "HSE06's band edges were sought on its k-mesh, at points where the ground state's bands lie at or near their edges, and where its own levels pointed to a narrower gap. So a place that symmetry doesn't fix is usually taken from those bands, and is only rough.", "The change that spin–orbit coupling makes to the gap is from HSE06 made self-consistent with it.", "In our tests on five halides of Tl or Pb, HSE06's gap with the coupling was 0.4 to 1.0 eV narrower than the measured one.", "Coordinates of k are in the reciprocal axes of the conventional cell."], "values": {"band_gap_eV": 3.02, "gap_type": "indirect", "valence_top_at": "zone-boundary point k = (0.5, 0, 0)", "conduction_bottom_at": "Γ", "least_direct_gap_eV": 3.26, "least_direct_gap_at": "near k = (0.33, 0, 0)", "band_gap_with_spin_orbit_eV": 2.96, "least_direct_gap_with_spin_orbit_eV": 3.21}, "measured": ["Measured: band gap 1.96 eV (powder, diffuse reflectance absorption edge)."], "structure": {"cell": {"a": 8.354, "b": 5.285, "c": 13.144, "beta": 124.04}, "sites": [["Pb", "4e", 0.3365, 0.0591, 0.8063], ["Pd", "2a", 0, 0, 0], ["Se", "4e", 0.2894, 0.0371, 0.5258], ["Cl", "4e", 0.0593, 0.5844, 0.6903], ["O", "4e", 0.1723, 0.2003, 0.5807], ["O", "4e", 0.4309, 0.2348, 0.0242], ["O", "4e", 0.4391, 0.6152, 0.1621]], "relaxed_in": "r²SCAN", "starting_structure": "a calculated one from the Materials Project"}, "ground_state": {"method": "r²SCAN", "program": "dft", "energy_above_hull_meV_per_atom": 0, "band_gap_eV": 1.85, "band_gap_with_spin_orbit_eV": 1.8, "magnetic_order": "none"}, "run_times": {"this_property": ["HSE06 single point with band energies (26 atoms, 30 k-points, bands at 8 k-points): 48 s on 32 vCPUs (AMD EPYC).", "HSE06 single point with band energies (26 atoms, 8 k-points, bands at 1 k-point): 37 s on 16 vCPUs (AMD EPYC).", "HSE06+SOC single point with band energies (26 atoms, 8 k-points, bands at 1 k-point): 2.3 min on 32 vCPUs (AMD EPYC).", "Together these used 1.8 vCPU-hours."]}}